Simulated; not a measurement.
{"series": "A surface atom takes its neighbour's end group and leaves with two (the surface: Ge(100)-(2×1), with one X on each dimer atom; the site: 1; the atom's end groups: X; the atom's bonds to the solid: 3; the group that moves: X)", "what_changes": "the halogen X", "about": "These values are gathered from the members' own records, and the series may have further members that aren't given here. A pair of members is compared in the methods that have both. The methods disagree on it if two put it in opposite orders, each by more than any stated margin, and it's otherwise too close to tell if one is within that margin. Signs are counted likewise. A percentage is null where the mean size is within the margin. Agreement between methods doesn't show that they're right.", "quantities": [{"quantity": "the largest rise on the whole way from the reactants to the products, any desorption included, in eV", "methods_and_checks": ["Plane-wave PAW DFT on slabs in the DFT code, with no zero-point terms. A learned potential proposed the structures, r²SCAN+rVV10 converged them, and any other method is a single point on those. Against seven measured activation energies of eliminations from silanes, halodisilanes and germanes in the gas, r²SCAN+rVV10 with zero-point terms was off by 0.18 eV on average (8%), and missed our mark on the changes between like reactions (0.28 eV off, or about 100% of their mean size). On those molecules ωB97M-V (7%) and CCSD(T) (5%) met our marks. Taking SiF₂, SiCl₂, GeCl₂ or GeBr₂ out of a whole dimer on a perfect (100) terrace needed about twice the energy that their measured desorption temperatures imply (2.1 eV or 93% more, for an assumed prefactor of 10¹⁴ per second), which missed our mark, so a real face probably loses them by another route. RPBE has no dispersion term, so can put a state that dispersion binds, as it does a large adsorbed molecule, far too high. The methods' agreement is therefore also counted without it."], "members": [{"member": "Cl", "note": "Its own record lists a doubt.", "r²SCAN+rVV10": 3.69, "HSE06-D3(BJ)": 3.9, "rev-vdW-DF2": 2.65, "RPBE": 1.91}, {"member": "Br", "note": "Its own record lists a doubt.", "r²SCAN+rVV10": 3.81, "HSE06-D3(BJ)": 4.12, "rev-vdW-DF2": 2.75, "RPBE": 1.96}], "agreement": {"margin": 0.03, "all methods but RPBE": {"on_each_member's_sign": {"agree": 2, "disagree": 0}, "on_each_pair's_order": {"agree": 1, "disagree": 0}}, "all methods": {"on_each_member's_sign": {"agree": 2, "disagree": 0}, "on_each_pair's_order": {"agree": 1, "disagree": 0}}, "HSE06-D3(BJ) against r²SCAN+rVV10": {"on_each_member's_sign": {"agree": 2, "disagree": 0}, "on_each_pair's_order": {"agree": 1, "disagree": 0}, "mean_difference": 0.26, "mean_absolute_difference_as_percent_of_the_mean_size": 6.9, "mean_absolute_difference_in_changes_between_members_as_percent_of_their_mean_size": 83.3}, "rev-vdW-DF2 against r²SCAN+rVV10": {"on_each_member's_sign": {"agree": 2, "disagree": 0}, "on_each_pair's_order": {"agree": 1, "disagree": 0}, "mean_difference": -1.05, "mean_absolute_difference_as_percent_of_the_mean_size": 28.0, "mean_absolute_difference_in_changes_between_members_as_percent_of_their_mean_size": 16.7}, "RPBE against r²SCAN+rVV10": {"on_each_member's_sign": {"agree": 2, "disagree": 0}, "on_each_pair's_order": {"agree": 1, "disagree": 0}, "mean_difference": -1.81, "mean_absolute_difference_as_percent_of_the_mean_size": 48.4, "mean_absolute_difference_in_changes_between_members_as_percent_of_their_mean_size": 58.3}}}, {"quantity": "the reaction energy, in eV", "methods_and_checks": ["Plane-wave PAW DFT on slabs in the DFT code, with no zero-point terms. A learned potential proposed the structures, r²SCAN+rVV10 converged them, and any other method is a single point on those. Against seven measured activation energies of eliminations from silanes, halodisilanes and germanes in the gas, r²SCAN+rVV10 with zero-point terms was off by 0.18 eV on average (8%), and missed our mark on the changes between like reactions (0.28 eV off, or about 100% of their mean size). On those molecules ωB97M-V (7%) and CCSD(T) (5%) met our marks. Taking SiF₂, SiCl₂, GeCl₂ or GeBr₂ out of a whole dimer on a perfect (100) terrace needed about twice the energy that their measured desorption temperatures imply (2.1 eV or 93% more, for an assumed prefactor of 10¹⁴ per second), which missed our mark, so a real face probably loses them by another route. RPBE has no dispersion term, so can put a state that dispersion binds, as it does a large adsorbed molecule, far too high. The methods' agreement is therefore also counted without it."], "members": [{"member": "Cl", "note": "Its own record lists a doubt.", "r²SCAN+rVV10": 3.69, "HSE06-D3(BJ)": 3.9, "rev-vdW-DF2": 2.65, "RPBE": 1.8}, {"member": "Br", "note": "Its own record lists a doubt.", "r²SCAN+rVV10": 3.81, "HSE06-D3(BJ)": 4.12, "rev-vdW-DF2": 2.75, "RPBE": 1.69}], "agreement": {"margin": 0.03, "all methods but RPBE": {"on_each_member's_sign": {"agree": 2, "disagree": 0}, "on_each_pair's_order": {"agree": 1, "disagree": 0}}, "all methods": {"on_each_member's_sign": {"agree": 2, "disagree": 0}, "on_each_pair's_order": {"agree": 0, "disagree": 1}}, "HSE06-D3(BJ) against r²SCAN+rVV10": {"on_each_member's_sign": {"agree": 2, "disagree": 0}, "on_each_pair's_order": {"agree": 1, "disagree": 0}, "mean_difference": 0.26, "mean_absolute_difference_as_percent_of_the_mean_size": 6.9, "mean_absolute_difference_in_changes_between_members_as_percent_of_their_mean_size": 83.3}, "rev-vdW-DF2 against r²SCAN+rVV10": {"on_each_member's_sign": {"agree": 2, "disagree": 0}, "on_each_pair's_order": {"agree": 1, "disagree": 0}, "mean_difference": -1.05, "mean_absolute_difference_as_percent_of_the_mean_size": 28.0, "mean_absolute_difference_in_changes_between_members_as_percent_of_their_mean_size": 16.7}, "RPBE against r²SCAN+rVV10": {"on_each_member's_sign": {"agree": 2, "disagree": 0}, "on_each_pair's_order": {"agree": 0, "disagree": 1}, "mean_difference": -2.0, "mean_absolute_difference_as_percent_of_the_mean_size": 53.5, "mean_absolute_difference_in_changes_between_members_as_percent_of_their_mean_size": 191.7}}}]}